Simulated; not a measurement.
{"formula": "Y5Rh2Au2", "space_group": "Cmce", "property": "Bader charges", "method": {"name": "r²SCAN, with Bader's analysis of the density", "program": "our DFT code", "known_error": "In our tests on over 100 crystals, our DFT code's and VASP's mean charges of an element differed by 0.01 e in the median, and by about 0.3 e at most, in perchlorates, where our DFT code's match a calculation with all the electrons."}, "notes": ["Sites are numbered by element in the order of the structure's list, and are given only where an element's atoms differ by 0.05 e or more.", "A Bader charge is not an oxidation state: in a salt it's usually smaller, and in an alloy it also counts how the atoms share the space.", "Our own script averages the atoms' charges, and gives any maximum of the density on a bond between two like atoms of a non-metal or metalloid to those atoms.", "Electrons between the atoms, as in an electride, count as an atom's unless the density has a maximum there.", "The values leave out spin–orbit coupling."], "structure": {"cell": {"a": 15.316, "b": 7.371, "c": 7.565}, "sites": [["Y", "4a", 0, 0, 0], ["Y", "16g", 0.1318, 0.1723, 0.3279], ["Rh", "8f", 0, 0.1287, 0.6305], ["Au", "8d", 0.2075, 0, 0]], "relaxed_in": "r²SCAN", "starting_structure": "a calculated one from the Alexandria database"}, "values": {"mean_charges_e": {"Y": 1.61, "Rh": -2.08, "Au": -1.96}, "charges_of_unlike_sites_e": {"Y1": 1.5, "Y2": 1.64}, "mean_basin_volumes_Å3": {"Y": 16.4, "Rh": 29.9, "Au": 35.8}}, "ground_state": {"method": "r²SCAN", "program": "our DFT code", "energy_above_hull_meV_per_atom": 27, "magnetic_order": "none"}, "run_times": {"this_property": ["Our DFT code, r²SCAN single point with Bader charges (18 atoms, 240 k-points): 30 s on 16 vCPUs (AMD EPYC)."]}}